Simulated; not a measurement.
{"material": "amorphous Fe₅₁Co₃₅Ta₁₄", "nominal_atomic_percent": {"Co": 35.0, "Fe": 51.0, "Ta": 14.0}, "how_its_cells_were_made": "The learned potential PET-OMat-S 1.0 cooled 4 melts of about 100 atoms (starting temperature 1700 to 1900 K) at 14 to 120 K/ps, with its pressure corrected to DFT's, to 45% of their starting temperature, and then to 300 K in a few ps. VASP, in r²SCAN at one k-point, with collinear spin from a ferromagnetic start, then relaxed each glass's atoms and volume at 0 K. So fast a quench leaves more disorder than a real glass has, and the composition may really crystallise or unmix.", "cell": "Number 1 of 4. One cell's values scatter about the glass's.", "atoms_in_the_cell": {"Co": 34, "Fe": 50, "Ta": 14}, "structure": {"method": "A learned potential's quench, relaxed in r²SCAN by VASP.", "cubic_cell_side_angstrom": 10.68, "positions_angstrom": {"Co": [[3.27, 4.56, 3.49], [0.06, 3.95, 1.04], [0.95, 3.56, 9.44], [7.97, 3.1, 4.54], [1.41, 3.05, 2.72], [8.33, 4.74, 0.68], [9.99, 9.96, 7.91], [9.61, 4.04, 5.86], [7.58, 3.61, 9.27], [8.72, 1.01, 3.84], [2.49, 1.04, 7.15], [10.66, 8.55, 5.75], [5.02, 3.79, 1.72], [1.11, 4.67, 4.77], [6.6, 8.44, 5.47], [9.72, 5.39, 9.5], [3.59, 9.6, 2.84], [8.38, 1.13, 8.98], [5.0, 4.13, 10.06], [1.78, 9.05, 4.2], [7.58, 9.6, 3.18], [6.21, 6.13, 0.75], [4.15, 8.89, 9.09], [4.46, 2.2, 6.54], [2.91, 5.09, 9.0], [7.03, 8.68, 1.06], [1.09, 9.9, 1.42], [8.79, 7.77, 4.26], [7.07, 4.38, 2.66], [1.62, 1.59, 0.17], [5.28, 5.83, 2.93], [1.48, 5.47, 2.35], [8.35, 5.3, 7.38], [1.21, 5.68, 10.48]], "Fe": [[2.46, 7.44, 9.78], [3.03, 4.49, 6.19], [7.86, 6.76, 2.41], [3.58, 5.79, 0.93], [6.56, 1.75, 3.01], [10.25, 9.9, 3.54], [0.84, 5.25, 7.51], [8.74, 2.83, 2.2], [0.99, 2.95, 6.71], [8.46, 9.42, 9.81], [6.45, 8.18, 9.46], [10.54, 1.37, 1.87], [10.06, 6.31, 5.77], [7.04, 5.81, 9.19], [7.29, 10.16, 7.76], [3.15, 2.85, 8.72], [5.79, 8.04, 3.3], [5.57, 10.46, 4.23], [9.16, 1.59, 6.58], [9.53, 8.72, 1.56], [3.69, 0.5, 8.99], [6.81, 2.54, 0.57], [4.43, 1.89, 0.14], [9.63, 3.38, 8.13], [7.35, 3.23, 6.81], [0.68, 7.63, 7.79], [10.15, 6.33, 1.26], [3.31, 0.18, 5.03], [1.65, 0.64, 3.25], [4.74, 6.48, 9.49], [5.99, 10.47, 10.08], [10.27, 0.03, 10.44], [6.63, 1.24, 5.77], [4.66, 6.18, 5.18], [2.24, 9.24, 6.79], [1.89, 6.81, 5.34], [3.21, 7.09, 3.19], [9.52, 2.5, 10.49], [3.32, 10.41, 0.62], [1.72, 7.73, 1.34], [2.53, 2.47, 4.86], [0.4, 1.39, 8.53], [2.66, 3.68, 0.67], [4.03, 8.5, 5.11], [0.35, 7.32, 3.45], [10.54, 2.41, 4.35], [10.59, 8.07, 10.07], [5.6, 10.53, 1.79], [5.94, 7.3, 7.3], [8.38, 7.12, 10.6]], "Ta": [[3.36, 7.0, 7.36], [5.35, 3.53, 4.63], [5.86, 1.91, 8.58], [1.63, 9.83, 9.28], [5.32, 4.68, 7.47], [3.86, 1.76, 2.68], [0.66, 0.35, 5.74], [7.28, 5.84, 5.13], [8.68, 7.69, 7.73], [9.64, 4.92, 3.4], [8.17, 0.42, 1.15], [8.55, 9.94, 5.62], [4.97, 10.03, 7.01], [4.57, 8.17, 0.89]]}}, "density": {"method": "The volume that VASP's r²SCAN gave after the learned potential's quench.", "known_error": "Against 31 measured amorphous metals it was 3% high on average, and its root-mean-square error in a change was 9%.", "g_per_cm3": 9.99}}